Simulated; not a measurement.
{"formula": "C6H4BrCu2N5", "space_group": "Cc", "property": "band gap under pressure", "method": {"name": "r²SCAN+rVV10, from cells of slightly less and more volume with the shape and atoms relaxed, at 0 K", "program": "dft", "known_error": "In our tests of r²SCAN on nine mostly stiff crystals without moments, the gap's dE/d ln V was on average 1.0 eV from the measured one and its dE/dP 7 meV per GPa, though a soft crystal's error per GPa can be many times that."}, "notes": ["The remaining notes are on the crystal's structure and ground state.", "r²SCAN binds monovalent Cu in halides too weakly against divalent Cu and the metal, by 0.3 to 0.5 eV for each Cu atom in our tests against measurement. So it makes the real CuCl, CuBr and CuI unstable, and halides with less Cu too stable.", "r²SCAN+rVV10 puts Cu's and Ag's filled d levels too high, so such a compound's gap is typically 0.6 to 1.1 eV too narrow, and can close."], "caution": "Some of these results are doubtful; see the notes after them.", "values": {"gap_slope_with_pressure_meV_per_GPa": -27.4, "gap_slope_with_log_volume_eV": 0.61, "least_direct_gap_slope_with_log_volume_eV": -0.4, "hydrostatic_bulk_modulus_GPa": 22.3}, "structure": {"cell": {"a": 19.565, "b": 3.679, "c": 11.498, "beta": 103.43}, "sites": [["Cu", "4a", 0, 0.03, 0], ["Cu", "4a", 0.0977, 0.1493, 0.8151], ["C", "4a", 0.2143, 0.0437, 0.7173], ["C", "4a", 0.2446, 0.3288, 0.9006], ["C", "4a", 0.2809, 0.0932, 0.6996], ["C", "4a", 0.3131, 0.3812, 0.8909], ["C", "4a", 0.3318, 0.2717, 0.7863], ["C", "4a", 0.3985, 0.3556, 0.7577], ["N", "4a", 0.1949, 0.1678, 0.8152], ["N", "4a", 0.4055, 0.325, 0.645], ["N", "4a", 0.4576, 0.4885, 0.8289], ["N", "4a", 0.4693, 0.4424, 0.646], ["N", "4a", 0.5017, 0.4612, 0.2565], ["H", "4a", 0.1743, 0.0954, 0.1516], ["H", "4a", 0.227, 0.4283, 0.9776], ["H", "4a", 0.2936, -0.0025, 0.6181], ["H", "4a", 0.3497, 0.5197, 0.9624], ["Br", "4a", 0.0906, 0.4694, 0.5059]], "relaxed_in": "r²SCAN+rVV10", "starting_structure": "a measured one from the Crystallography Open Database"}, "ground_state": {"method": "r²SCAN+rVV10", "program": "dft", "energy_above_hull_meV_per_atom": 268, "band_gap_eV": 1.34, "magnetic_order": "none"}, "notes_on_the_results": {"notes": ["With 2% less and more volume (steps of 0.02 in ln V), and the shape and atoms relaxed, the pressure changes by +0.48 and −0.41 GPa, which is a bulk modulus of 22.3 GPa. Each 1% of volume changes a by 0.00%, b by 0.85% and c by 0.13%, and the angles too.", "The r²SCAN+rVV10 gap changes by −13 meV when squeezed and by +12 meV when stretched, so dE/d ln V is 0.61 eV and dE/dP is −27.4 meV per GPa.", "The least direct gap changes by +9 meV when squeezed and by −7 meV when stretched, so its dE/d ln V is −0.40 eV and its dE/dP is 18.1 meV per GPa.", "A slope of under 1 eV in the volume is within the method's error, so even its sign is unsure."]}, "run_times": {"this_property": ["r²SCAN+rVV10 relaxation in a fixed cell, 7 runs (36 atoms, 120 k-points): from 46 s (4 steps) to 81 s (8 steps) on 16 vCPUs (AMD EPYC), summing to 7.3 min.", "r²SCAN+rVV10 single point with band energies, 3 runs (36 atoms, bands at 34 k-points): from 10 s (24 k-points) to 20 s (40 k-points) on 16 vCPUs (AMD EPYC), summing to 46 s.", "Together these used 2.1 vCPU-hours."]}}